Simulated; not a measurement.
{"formula": "BaNpO2(PO4)·H2O", "space_group": "P2_1/c", "property": "Mössbauer parameters", "of": {"nucleus": "237Np"}, "method": {"name": "r²SCAN", "program": "dft", "known_error": "In our tests its isomer shifts missed 6 measured ones by 6 mm/s on average, of a range of 92."}, "notes": ["The parameters are for atoms at rest. They are calculated with harder PAW data than usual. Velocities are for the γ ray of 59.54 keV. They are calculated without the U, on the structure and in the magnetic order that r²SCAN+U gave. The coupling is eQVzz, for the ground level's tabulated quadrupole moment Q of +3886 mb (Stone, IAEA, INDC(NDS)-0833, 2021).", "The isomer shift is against NpAl₂, from the density at the nucleus by a straight line that is fitted to the measured shifts of 6 sites. So few sites, of which only one is in a metal, make the known error itself unsure. The one of Np(VI) was missed by 16 mm/s when it was left out of the fit. We haven't compared this nucleus's calculated couplings with measured ones.", "Spin–orbit coupling is left out, which can move the gradients at and beside Np. In our tests it moved some heavy elements' by next to nothing, and Bi's in Bi₂Se₃ by over half.", "The gradients are those of the magnetic state, whose order, uneven filling of the orbitals or slight distortion can give a site a gradient or an asymmetry that the structure's symmetry forbids.", "The remaining notes are on the crystal's structure and ground state.", "The ground state's moments on neptunium are the spins alone, without the orbital moments that spin–orbit coupling brings. The real moments on neptunium, and their order, may be quite different, or they may vanish.", "With spin–orbit coupling a gap in r²SCAN+U is usually too narrow, so it needn't be nearer the real one than the gap without.", "r²SCAN+U can choose the wrong magnetic order, or give one to a crystal that really has none."], "caution": "The crystal's structure or ground state is in some doubt; see the notes after the results.", "structure": {"cell": {"a": 6.845, "b": 7.091, "c": 13.231, "beta": 102.58}, "sites": [["Ba", "4e", 0.0716, 0.057, 0.3537], ["Np", "4e", 0.4725, 0.2299, 0.1786], ["H", "4e", 0.1079, 0.07, 0.9784], ["H", "4e", 0.1525, 0.5385, 0.3852], ["P", "4e", 0.4169, 0.7146, 0.0771], ["O", "4e", 0.0723, 0.0646, 0.9037], ["O", "4e", 0.2019, 0.2335, 0.6731], ["O", "4e", 0.2052, 0.6523, 0.0291], ["O", "4e", 0.2495, 0.7035, 0.305], ["O", "4e", 0.4265, 0.6066, 0.6455], ["O", "4e", 0.4486, 0.2372, 0.5005], ["O", "4e", 0.478, 0.0634, 0.3408]], "relaxed_in": "r²SCAN+U (U = 1 eV on Np)", "starting_structure": "a calculated one from the Materials Project"}, "values": {"sites": {"Np": {"isomer_shift_mm_per_s": -24, "quadrupole_coupling_mm_per_s": null}}}, "ground_state": {"method": "r²SCAN+U", "program": "dft", "energy_above_hull_meV_per_atom": 0, "magnetic_order": "ferrimagnetic", "kind_of_order_is_decided_in_this_method": false}, "notes_on_the_results": {"notes": ["At Np the calculation gives a quadrupole coupling eQVzz of +108.39 mm/s, from Vzz = +55.4 towards a neighbouring O and η = 0.44, with Vzz in 10²¹ V/m².", "No quadrupole coupling is given as a value, since the f shell may be partly filled, and this calculation can't be relied on for which of its orbitals are filled.", "No hyperfine field is given, since at Np it usually comes mostly from the 5f electrons' orbital moment, which needs spin–orbit coupling.", "The remaining notes are on the crystal's structure and ground state.", "The magnetic order is undecided, since the lowest states are too close to rank with confidence.", "The gap depends on the order: in r²SCAN+U and on the same k-points, another state, with opposed spins and no net moment, has a gap that is 0.09 eV wider.", "The electrons with a U may settle in several states, and this is the lowest that a search found in this cell.", "The ground state's band edges weren't searched for again with spin–orbit coupling, so its gap with that may be too wide."]}, "run_times": {"this_property": ["r²SCAN single point, 2 runs (48 atoms, spin-polarised): 97 s (16 k-points) and 6.1 min (72 k-points) on 16 vCPUs (AMD EPYC).", "r²SCAN single point with electric field gradients (48 atoms, 72 k-points, spin-polarised, 800 eV cutoff): 15 min on 16 vCPUs (AMD EPYC).", "Together these used 5.9 vCPU-hours."]}}